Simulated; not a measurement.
{"formula": "PbTe", "space_group": "Fm-3m", "property": "point defect", "of": {"defect": "Pb vacancy"}, "method": {"name": "HSE06 supercell at one k-point, with the atoms held where r²SCAN+rVV10 left them after a search in PBEsol, and corrected for its size", "program": "VASP 6.6.1, with our DFT code for the band gap and the permittivities, our DFT code for the step to the valence-band top, and pydefect 0.10.1 for the correction", "known_error": "This sort of defect wasn't checked systematically, but donors' levels deeper than 0.1 eV were 0.3 eV from measured ones on average, and anion vacancies' 0.5 eV. Any check of this hybrid's levels against measurement, here or in the notes, used r²SCAN's step from the supercell's highest filled level to the valence-band top. None was repeated with the hybrid's own step, which is used here. That step is calculated in our DFT code, and is taken to be the same in VASP."}, "notes": ["Charges from +4 to −2 were calculated, in a supercell of 54 atoms whose images lie 13.8 Å apart. There, at one mean-value k-point, away from Γ, VASP relaxed 26 defect structures with PBEsol, and then, with r²SCAN+rVV10, the best at each charge that the defect held. A relaxation stops, often at its first step in the second functional, once it is predicted to gain under 4 meV more in the first or 8 meV in the second, and that gain is counted. One that runs out of steps may have up to 50 meV left. The size correction (after Kumagai and Oba) uses a static permittivity of over 200.", "Only the nearest neighbours are listed, so longer bonds may be left out.", "The remaining notes are on the crystal's structure and ground state.", "The ground state's two gaps alone don't show whether spin–orbit coupling has inverted the bands.", "Without spin–orbit coupling, the gap in r²SCAN+rVV10 of a compound of Pb, Bi or Po can be far wider than the real one, as it is in PbTe and Bi₂Te₃.", "With spin–orbit coupling a gap in r²SCAN+rVV10 is usually too narrow, unless the bands are inverted, so it needn't be nearer the real one than the gap without."], "caution": "Some of these results are doubtful; see the notes after them.", "structure": {"cell": {"a": 6.49}, "sites": [["Pb", "4a", 0, 0, 0], ["Te", "4b", 0.5, 0.5, 0.5]], "relaxed_in": "r²SCAN+rVV10", "starting_structure": "a calculated one from the Materials Project"}, "values": {"host_band_gap_eV": 1.15, "stable_charges": [2, -2], "transition_levels": [{"charges": "+2/-2", "above_valence_band_eV": 0.14, "below_conduction_band_eV": 1.01}]}, "ground_state": {"method": "r²SCAN+rVV10", "program": "our DFT code", "energy_above_hull_meV_per_atom": 0, "magnetic_order": "none"}, "notes_on_the_results": {"notes": ["VASP then ran HSE06 on six of the defect's structures and on the perfect cell, with the atoms held. Those are the states that were stable in r²SCAN or might become so, and the hybrid hasn't tested any other charge. The valence-band top is the perfect cell's highest level, moved by HSE06's own step from its k-point to the true top, and the gap of 1.1 eV is HSE06's by our DFT code. These values leave out spin–orbit coupling, which narrows the ground state's gap by 0.93 eV. The step from the perfect cell's highest filled level to the valence-band top is 0.33 eV, by two HSE06 runs in our DFT code on r²SCAN+rVV10's structures: the perfect supercell at its one k-point, and the crystal's own cell on a k-mesh. Having only one k-point shifts that level, usually downwards through the exact exchange, and counting the step from it cancels that error.", "A hybrid can put a charge's structures and spins in another order than r²SCAN+rVV10 does, and tends to favour bonds between anions. So any other one that r²SCAN+rVV10 had relaxed was to be repeated too, if by r²SCAN+rVV10's differences of energy it would come within 0.2 eV of being stable in HSE06, or within 0.8 eV where it has more such bonds than r²SCAN+rVV10's choice. That added three runs, at a charge of +4, +3 and +2, but none of them changes the stable states.", "As the Fermi level rises through the gap, the defect's charge goes from +2 to −2. (+2/−2) lies 0.14 eV above the valence-band top and 1.01 eV below the conduction-band bottom. It takes more than one electron at once (negative U), and there the charge +1 lies 0.56 eV higher, 0 lies 0.27 eV higher by a hydrogen-like estimate and −1 lies 0.14 eV higher by a hydrogen-like estimate.", "Counting from the valence-band top, the study from r²SCAN+rVV10's energies, in the same gap, has (+2/−2) at 0.08 eV.", "At a charge of −2, its 6 nearest Te (at first 3.25 Å away) move by under 0.05 Å on average. At a charge of +2, one Te atom nearby moves 2.7 Å, into the empty site, and then has 2 Te at 2.81 Å.", "At a charge of 0 or above, the vacancy's holes can bond the anions around it in many ways. So further starting structures brought those anions together, or moved one towards the empty site. The most promising new structures, if any, were also relaxed in r²SCAN+rVV10, and count where it finds them clearly lower. A still lower one isn't ruled out. That near the valence-band top, and at so high a charge, (+2/−2) may not lie in the gap at all, given the error of the correction for the cell's size.", "The remaining notes are on the crystal's structure and ground state.", "The crystal's relaxation began in space group Pnma with 8 atoms in the primitive cell, and ended within 0.03 Å of the higher symmetry of space group Fm-3m."]}, "run_times": {"this_property": ["Our DFT code, r²SCAN single point, 2 runs (2 atoms): 5 s (5×5×5 k-mesh) and 5 s (8×8×8 k-mesh) on 4 vCPUs (AMD EPYC).", "Our DFT code, r²SCAN single point with band energies, 3 runs (2 atoms): from 5 s (7×7×7 k-mesh, bands at 4 k-points) to 6 s (5×5×5 k-mesh, bands at 13 k-points) on 4 vCPUs (AMD EPYC), summing to 17 s.", "Our DFT code, HSE06 single point with band energies (2 atoms, 6×6×6 k-mesh, bands at 1 k-point): 8 s on 16 vCPUs (AMD EPYC).", "Our DFT code, r²SCAN DFPT Γ-point phonons, permittivity and Born charges with their ground state (2 atoms, 7×7×7 k-mesh, 11×11×11 k-mesh for the density and further k-points of its own for the field's response): 56 s on 4 vCPUs (AMD EPYC).", "Our DFT code, r²SCAN DFPT Γ-point phonons with their ground state (2 atoms, 11×11×11 k-mesh): 16 s on 4 vCPUs (AMD EPYC).", "pydefect, finite-size charge corrections, 36 runs: 1 to 4 s each on 4 vCPUs, summing to 80 s.", "Our DFT code, HSE06 single point of the perfect supercell for the step to the valence-band top (54 atoms, 1 k-point): 47 s on 16 vCPUs (Intel Xeon).", "Our DFT code, HSE06 single point with band edges for the step to the valence-band top (2 atoms, 392 k-points): 14 s on 16 vCPUs (Intel Xeon).", "Its runs, timed or not, include those on the perfect crystal, and the semilocal search for the defect's structures."]}}